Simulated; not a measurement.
{"formula": "PrPdSi", "space_group": "P2_1/c", "property": "electric field gradients and quadrupole couplings", "method": {"name": "r²SCAN", "program": "our DFT code", "known_error": "In our tests on 74 crystals, 83 quadrupole couplings of various elements lay typically 10% from the measured ones, and within 25% four times in five, though small ones can be far off."}, "notes": ["The gradients are for atoms at rest. Vzz is the tensor's principal value of largest size. A coupling is the size of eQVzz/h, for the isotope's tabulated quadrupole moment Q (Stone, IAEA, INDC(NDS)-0833, 2021). A site's number counts its element's sites in the structure's order.", "In our tests on five metals of lanthanides with 4f in the core, each relaxed in both codes, our DFT code's and VASP's gradients at atoms other than the lanthanide and Pt differed by up to a quarter, and small ones and their asymmetries by more.", "Any hyperfine field from the 4f moments of Pr is left out.", "The remaining notes are on the crystal's structure and ground state.", "Pr is calculated as trivalent, with its 4f electrons held in the core, so their moment and levels are left out. Its PAW file is pslibrary's, regenerated with an added f projector that was set by agreement with VASP."], "caution": "Some of these results are doubtful; see the notes after them.", "structure": {"cell": {"a": 10.889, "b": 5.893, "c": 7.888, "beta": 92.02}, "sites": [["Pr", "4e", 0.1297, 0.1325, 0.3268], ["Pr", "4e", 0.358, 0.6353, 0.4668], ["Pd", "4e", 0.1691, 0.6092, 0.1791], ["Pd", "4e", 0.4475, 0.1006, 0.3383], ["Si", "4e", 0.0776, 0.632, 0.4659], ["Si", "4e", 0.3577, 0.1413, 0.6264]], "relaxed_in": "r²SCAN", "starting_structure": "a calculated one from the Materials Project"}, "values": {"sites": {"Pr1": {"Vzz_1e21_V_per_m2": null}, "Pr2": {"Vzz_1e21_V_per_m2": null}, "Pd1": {"Vzz_1e21_V_per_m2": 18.0, "asymmetry": 0.06, "Vzz_axis": "at 87° to its shortest bond (to Si)", "isotope": "105Pd", "quadrupole_coupling_size_MHz": 288, "highest_NQR_line_MHz": 86.3}, "Pd2": {"Vzz_1e21_V_per_m2": 12.7, "asymmetry": 0.07, "Vzz_axis": "at 82° to its shortest bond (to Si)", "isotope": "105Pd", "quadrupole_coupling_size_MHz": 202, "highest_NQR_line_MHz": 60.6}, "Si1": {"Vzz_1e21_V_per_m2": 1.56, "asymmetry": 0.73}, "Si2": {"Vzz_1e21_V_per_m2": 0.91, "asymmetry": 0.64}}}, "ground_state": {"method": "r²SCAN", "program": "our DFT code", "energy_above_hull_meV_per_atom": 0, "magnetic_order_without_4f_moments": "none"}, "notes_on_the_results": {"notes": ["In 10²¹ V/m², Vzz comes out as −3.71 (asymmetry 0.58) at Pr1 and +10.0 (asymmetry 0.55) at Pr2. That isn't given as a value, since the 4f electrons are frozen as a round shell, which leaves out their own gradient.", "By Löwdin's projections, Pd1's d orbitals hold 9.27 electrons, and dxy + dx²−y² − (dxz + dyz)/2 − dz² is −0.08, with z along the axis of Vzz; Pd2's d orbitals hold 9.28 electrons, and dxy + dx²−y² − (dxz + dyz)/2 − dz² is −0.12, with z along the axis of Vzz. These counts move charge from anions to cations, so they compare only between sites with like neighbours, and to about 0.03 electron. A positive imbalance makes Vzz more positive, but uneven p orbitals, which aren't counted, often outweigh it.", "The gradient at Pd1 and Pd2 is what is left of large parts that cancel. In our repeats of gradients over 0.3 × 10²¹ V/m² that passed our other checks, our DFT code's and VASP's sizes differed by over a quarter at 3 of 36 sites of Pd and 12 of 55 of Pt.", "At Si1 and Si2, a coarser mesh of k-points may change the gradient by up to a quarter, or by 0.04 × 10²¹ V/m² where it is small."]}, "run_times": {"this_property": ["Our DFT code, r²SCAN single point with electric field gradients, 2 runs (24 atoms): 31 s (180 k-points) and 52 s (378 k-points) on 16 vCPUs (AMD EPYC).", "Our DFT code, r²SCAN single point (24 atoms, 180 k-points): 46 s on 16 vCPUs (AMD EPYC).", "Together these used 34 vCPU-minutes."]}}